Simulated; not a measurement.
{"material": "amorphous SiO₂/largely crystalline HfO₂ with an oxide layer of 75% Ti and 25% Ho", "family": "dipole layers between amorphous silica and largely crystalline hafnia", "design": {"dopant": "Ho", "codopant": "Ti", "share": 75}, "added_cations_1e14_per_cm2": {"Ho": 1.81, "Ti": 5.44}, "method": "Learned potentials made this structure. NEP89 quenched the two films, and PET-MAD relaxed them, and then, with every mass set to 25 u, melted the middle of the stack at 5000 K, held it at 3200 K for 4.5 ps, cooled it to 1400 K in 9 ps and then to 100 K, and relaxed it. r²SCAN in our DFT code at 500 eV (PAW, Γ point, dipole correction) then relaxed it for up to 12 steps, towards 0.12 eV/Å. Atoms tagged 0 stayed where the potentials put them, and those tagged 2 moved as one body. The undoped stacks' and crystalline oxides' values were calculated beforehand in our DFT code, with the same PAW files. A threshold shift is the vacuum step of a blank, which is the same stack with a layer of HfO₂, less this stack's. The learned potential is poor for open 4f shells, so it melted Y in place of Ho, and only the DFT relaxation tells the two apart. There Ho is trivalent, with its 4f electrons held in the core, so their levels are left out of the gap.", "check_against_measurements": "This method missed its check: for six elements, differences between mean shifts were 0.32 V off, where 0.25 was allowed and predicting no change gives 0.44. That supports a large change's direction, and not its size. The other quantities are unchecked. No measured shift was compared for Ho. Measured with Ti alone, in other stacks: about +0.25 V for 1 nm of its oxide (Maeng et al., Applied Physics Letters 96, 082905, 2010).", "limits": "There is no silicon channel, gate metal or fixed charge, and the layer was put at the interface by hand. The potentials have no explicit long-range electrostatics. PET-MAD's energies favour large dipoles more than r²SCAN's do, so it probably exaggerates differences between layers. The slab's free faces can set its gap. The melt's height is fixed by an assumed volume for each oxide, which the added thickness mostly repeats.", "note": "This is one small glass. Its step scatters from glass to glass by 0.6 to 1.2 V, depending on the layer, so only the mean of many is a prediction. A state's shares are as our DFT code divides it among the atoms, and another division would give other shares.", "caution": "Some of these results are doubtful; see the notes after them.", "zero_of_the_shifts": "The blank only adds HfO₂ to HfO₂, which should shift nothing, yet its vacuum step lies 0.26 ± 0.05 V from that of the stack with no layer, for an unknown cause. So the zero of these shifts is unsure by about that much, and those from the blank were mostly more negative than the measured ones. This layer's mean shift is negative from the blank and positive from the stack with no layer, so the calculation doesn't show which way it moves a threshold.", "threshold_shift_of_all_cells_V": {"mean": -0.212, "standard_error": 0.063, "cells": 127, "mean_from_the_stack_with_no_layer": 0.057}, "r2SCAN": {"vacuum_step_hafnia_less_silica_eV": -0.64, "slab_gap_eV": 3.3, "highest_filled_state_shares": {"O": 0.93, "Si": 0.0, "Hf": 0.06, "Ho": 0.0, "Ti": 0.01}, "lowest_empty_state_shares": {"O": 0.19, "Si": 0.0, "Hf": 0.01, "Ho": 0.0, "Ti": 0.79}, "threshold_shift_V": -0.134, "largest_force_left_eV_per_angstrom": 1.336, "dopants": {"Ho": {"effective_coordination_number": 4.91, "oxygen_bond_angstrom": 2.214, "share_of_its_oxygens_on_Si": 0.25, "share_of_its_oxygens_on_Hf": 0.62}, "Ti": {"effective_coordination_number": 4.3, "oxygen_bond_angstrom": 1.867, "share_of_its_oxygens_on_Si": 0.38, "share_of_its_oxygens_on_Hf": 0.38}}, "Si_O_Si_bridges": 42, "oxygens_on_one_Si": 12, "O_O_bonds": 0}, "structure_from_the_learned_potentials": {"cell_angstrom": [10.5, 10.5, 29.0], "elements": "O O O O O O Si O O O O Si O Si O O O O O O Si Si O O O Si O O Si Si O O Si O O O Si Si O O O Si O Si O Si O O O O O Si Si Si O O Si Si O Si O Si O Si O O O Si O O O Si O O O Hf O O O Hf Hf Hf O O O Hf Hf O O O O O O O O O O O Hf O O Hf O Hf O Hf O O Hf Hf O O Hf O O Hf Hf Hf O O O O O Hf Hf Hf O O O O O O Hf O O O Hf Hf O O Hf Hf O O O O Ho O O O O O Ti O Ho O Ti Ti O Ti O Ti O O Ti O O", "tags": "10001101011011010100010001101011110100110100101110011000110110110010001012112222121121221212222111111221211221212112211222212111121221121112221211111111111111111111111", "positions_angstrom": [[0.147, 6.587, 13.475], [0.661, 9.747, 8.13], [6.392, 0.08, 5.865], [7.056, 6.276, 7.755], [9.671, 1.566, 11.758], [6.618, 4.242, 9.506], [3.548, 4.322, 8.377], [6.515, 0.021, 15.581], [1.014, 5.761, 5.507], [1.712, 9.079, 10.334], [5.625, 7.455, 12.98], [2.032, 4.522, 5.806], [8.697, 8.375, 15.223], [7.508, 8.935, 9.649], [0.21, 8.219, 6.012], [8.922, 2.193, 9.45], [8.786, 9.761, 6.855], [3.016, 5.009, 9.779], [6.623, 9.384, 8.279], [3.448, 2.837, 9.024], [7.683, 5.137, 8.686], [5.432, 7.212, 11.401], [4.848, 4.446, 7.408], [6.923, 8.059, 5.93], [3.56, 4.6, 5.154], [9.804, 6.876, 9.324], [5.316, 2.834, 11.351], [0.083, 6.417, 7.919], [1.549, 10.296, 9.326], [8.781, 2.547, 7.879], [6.619, 7.876, 10.503], [1.801, 5.356, 11.96], [2.878, 8.938, 11.447], [1.961, 7.973, 12.502], [0.452, 0.403, 5.752], [0.56, 3.624, 10.382], [10.4, 6.648, 6.308], [6.131, 1.59, 6.433], [0.219, 6.969, 10.65], [5.852, 7.705, 15.505], [1.228, 3.154, 5.357], [0.949, 6.709, 12.047], [7.602, 1.926, 6.992], [0.953, 1.858, 6.318], [3.452, 7.146, 14.667], [5.069, 4.354, 5.801], [8.724, 5.752, 9.737], [4.049, 7.936, 10.953], [2.642, 2.92, 11.688], [2.431, 1.623, 6.928], [10.278, 2.245, 7.372], [10.273, 2.187, 10.377], [8.572, 0.343, 12.027], [3.51, 1.493, 8.12], [5.62, 2.829, 5.481], [5.017, 1.381, 7.586], [4.797, 7.946, 14.291], [6.174, 4.178, 11.074], [8.871, 6.285, 5.822], [2.052, 4.182, 10.877], [0.862, 1.116, 9.888], [7.275, 6.494, 6.163], [5.396, 5.602, 11.252], [9.633, 9.614, 14.578], [2.263, 4.556, 7.418], [8.531, 4.134, 7.748], [8.913, 8.234, 9.159], [10.399, 9.663, 6.685], [6.222, 5.468, 5.408], [3.064, 0.186, 8.929], [9.28, 9.71, 12.962], [7.186, 9.444, 6.744], [4.568, 2.322, 16.178], [4.068, 10.274, 23.833], [2.452, 6.791, 18.172], [9.19, 8.008, 19.701], [9.304, 2.627, 21.832], [7.564, 7.834, 23.788], [7.57, 10.276, 23.836], [5.816, 3.875, 23.416], [5.804, 2.61, 19.66], [7.567, 1.216, 22.311], [8.994, 1.733, 18.06], [7.716, 3.955, 19.718], [4.066, 2.581, 23.783], [1.524, 7.459, 14.761], [4.07, 6.461, 22.31], [9.317, 0.097, 22.022], [1.56, 2.853, 15.542], [4.065, 5.024, 23.841], [2.023, 9.74, 18.897], [2.31, 2.621, 21.831], [0.571, 5.021, 23.846], [9.312, 7.875, 21.83], [5.819, 0.098, 22.019], [4.175, 1.628, 13.747], [0.673, 6.325, 16.142], [4.356, 9.122, 19.52], [2.182, 2.911, 19.719], [9.665, 4.358, 17.233], [0.419, 4.183, 19.68], [5.82, 9.126, 23.408], [5.813, 2.624, 21.828], [4.023, 5.477, 18.413], [7.566, 5.026, 23.845], [9.398, 2.781, 19.727], [4.088, 3.953, 19.718], [0.561, 2.579, 23.786], [9.314, 3.876, 23.42], [5.962, 7.968, 19.683], [5.819, 5.345, 22.026], [0.684, 9.194, 14.821], [7.567, 6.464, 22.316], [4.107, 6.69, 20.187], [0.575, 7.031, 19.992], [2.321, 9.123, 23.409], [0.571, 6.458, 22.313], [7.79, 0.121, 18.696], [2.493, 1.87, 17.998], [2.326, 7.87, 21.824], [7.56, 2.582, 23.789], [4.074, 7.832, 23.781], [9.319, 5.348, 22.034], [2.48, 8.081, 19.72], [4.067, 1.212, 22.308], [0.571, 5.666, 18.167], [9.188, 6.654, 18.136], [7.631, 1.478, 20.242], [0.595, 1.647, 20.213], [0.576, 7.829, 23.78], [6.881, 8.882, 17.837], [2.319, 5.343, 22.023], [9.318, 9.127, 23.414], [3.822, 10.286, 16.518], [6.014, 3.779, 17.948], [0.569, 10.27, 23.839], [7.557, 5.34, 18.286], [3.716, 0.233, 18.44], [3.951, 1.495, 20.181], [2.315, 0.095, 22.02], [0.566, 1.211, 22.313], [2.317, 3.874, 23.416], [9.483, 9.553, 18.606], [5.82, 7.873, 21.824], [7.481, 4.113, 12.052], [4.115, 4.801, 16.363], [10.014, 2.316, 16.134], [7.588, 6.642, 20.133], [9.337, 0.498, 15.298], [7.963, 10.147, 10.664], [5.818, 6.438, 18.274], [5.819, 0.978, 18.48], [2.901, 3.119, 16.58], [7.234, 5.199, 16.226], [9.21, 5.602, 15.326], [4.466, 9.506, 14.078], [7.064, 8.887, 16.029], [7.714, 2.919, 13.415], [3.398, 10.43, 11.746], [4.755, 0.492, 15.169], [7.453, 1.164, 12.858], [5.713, 3.931, 16.101], [6.37, 3.258, 14.508], [2.214, 4.308, 17.981], [3.96, 1.733, 12.043], [7.494, 9.24, 20.208], [9.115, 3.548, 14.462]]}, "structure_after_r2SCAN": {"cell_angstrom": [10.5, 10.5, 29.0], "elements": "O O O O O O Si O O O O Si O Si O O O O O O Si Si O O O Si O O Si Si O O Si O O O Si Si O O O Si O Si O Si O O O O O Si Si Si O O Si Si O Si O Si O Si O O O Si O O O Si O O O Hf O O O Hf Hf Hf O O O Hf Hf O O O O O O O O O O O Hf O O Hf O Hf O Hf O O Hf Hf O O Hf O O Hf Hf Hf O O O O O Hf Hf Hf O O O O O O Hf O O O Hf Hf O O Hf Hf O O O O Ho O O O O O Ti O Ho O Ti Ti O Ti O Ti O O Ti O O", "tags": "10001101011011010100010001101011110100110100101110011000110110110010001012112222121121221212222111111221211221212112211222212111121221121112221211111111111111111111111", "positions_angstrom": [[0.189, 6.918, 13.419], [0.661, 9.747, 8.13], [6.392, 0.08, 5.865], [7.056, 6.276, 7.755], [9.589, 1.784, 11.775], [6.624, 4.304, 9.57], [3.548, 4.322, 8.377], [7.137, 0.951, 16.108], [1.014, 5.761, 5.507], [1.808, 9.138, 10.384], [5.562, 7.794, 12.941], [2.032, 4.522, 5.806], [8.786, 9.219, 15.266], [7.537, 8.985, 9.636], [0.21, 8.219, 6.012], [8.91, 2.192, 9.436], [8.786, 9.761, 6.855], [3.052, 5.004, 9.803], [6.623, 9.384, 8.279], [3.448, 2.837, 9.024], [7.683, 5.137, 8.686], [5.509, 7.292, 11.416], [4.848, 4.446, 7.408], [6.923, 8.059, 5.93], [3.56, 4.6, 5.154], [9.815, 6.898, 9.323], [5.317, 2.919, 11.343], [0.083, 6.417, 7.919], [1.541, 10.3, 9.34], [8.781, 2.547, 7.879], [6.723, 7.914, 10.532], [1.726, 5.309, 11.985], [3.054, 8.925, 11.398], [2.164, 7.901, 12.422], [0.452, 0.403, 5.752], [0.602, 3.619, 10.302], [10.4, 6.648, 6.308], [6.131, 1.59, 6.433], [0.282, 7.018, 10.608], [6.087, 7.957, 15.493], [1.228, 3.154, 5.357], [0.995, 6.739, 12.018], [7.602, 1.926, 6.992], [0.953, 1.858, 6.318], [3.582, 8.399, 14.589], [5.069, 4.354, 5.801], [8.736, 5.775, 9.723], [4.14, 7.898, 10.769], [2.645, 2.864, 11.67], [2.431, 1.623, 6.928], [10.278, 2.245, 7.372], [10.262, 2.223, 10.365], [8.463, 0.527, 11.919], [3.51, 1.493, 8.12], [5.62, 2.829, 5.481], [5.017, 1.381, 7.586], [5.169, 8.556, 14.289], [6.257, 4.22, 11.166], [8.871, 6.285, 5.822], [2.07, 4.16, 10.887], [0.797, 1.056, 9.977], [7.275, 6.494, 6.163], [5.554, 5.674, 11.453], [9.688, 10.229, 14.339], [2.263, 4.556, 7.418], [8.531, 4.134, 7.748], [8.939, 8.271, 9.154], [10.399, 9.663, 6.685], [6.222, 5.468, 5.408], [3.064, 0.186, 8.929], [9.207, 9.897, 12.802], [7.186, 9.444, 6.744], [4.813, 2.927, 16.137], [4.344, 10.947, 23.627], [2.744, 7.378, 17.977], [9.419, 8.677, 19.435], [9.581, 3.3, 21.626], [7.84, 8.507, 23.582], [7.846, 10.949, 23.63], [6.092, 4.548, 23.21], [6.065, 3.251, 19.499], [7.843, 1.889, 22.105], [9.274, 2.343, 17.795], [8.006, 4.582, 19.486], [4.342, 3.254, 23.577], [1.683, 8.086, 14.549], [4.347, 7.134, 22.104], [9.594, 0.77, 21.816], [1.852, 3.477, 15.307], [4.341, 5.697, 23.635], [2.289, 10.299, 18.543], [2.587, 3.294, 21.625], [0.847, 5.694, 23.64], [9.588, 8.548, 21.624], [6.096, 0.771, 21.813], [4.357, 1.878, 13.751], [0.94, 6.955, 15.99], [4.591, 9.798, 19.408], [2.444, 3.542, 19.525], [10.162, 4.847, 16.997], [0.696, 4.805, 19.507], [6.096, 9.799, 23.202], [6.089, 3.297, 21.622], [4.312, 6.062, 18.247], [7.842, 5.698, 23.639], [9.677, 3.372, 19.495], [4.343, 4.588, 19.607], [0.837, 3.252, 23.58], [9.59, 4.548, 23.214], [6.196, 8.634, 19.492], [6.095, 6.018, 21.82], [0.737, 9.761, 14.523], [7.843, 7.137, 22.11], [4.368, 7.328, 19.982], [0.823, 7.695, 19.747], [2.597, 9.796, 23.203], [0.847, 7.131, 22.107], [7.988, 0.77, 18.322], [2.71, 2.476, 17.795], [2.603, 8.543, 21.618], [7.836, 3.255, 23.583], [4.35, 8.504, 23.575], [9.595, 6.022, 21.828], [2.735, 8.696, 19.491], [4.343, 1.885, 22.102], [0.854, 6.288, 17.984], [9.432, 7.2, 17.933], [7.924, 2.093, 19.985], [0.865, 2.262, 19.999], [0.852, 8.502, 23.574], [7.091, 9.366, 17.66], [2.595, 6.016, 21.817], [9.594, 9.8, 23.208], [4.42, 10.86, 16.37], [6.154, 4.478, 17.829], [0.845, 10.943, 23.633], [7.757, 6.018, 18.152], [3.949, 0.864, 18.275], [4.166, 2.124, 19.982], [2.592, 0.768, 21.814], [0.842, 1.884, 22.107], [2.593, 4.547, 23.21], [9.675, 10.158, 18.25], [6.096, 8.546, 21.618], [7.569, 4.074, 12.118], [4.418, 5.396, 16.114], [10.38, 2.794, 15.936], [7.834, 7.299, 19.924], [9.509, 1.298, 14.612], [7.92, 10.292, 10.551], [6.053, 7.069, 18.106], [6.018, 1.642, 18.348], [3.145, 3.756, 16.4], [7.559, 5.64, 16.084], [9.558, 5.971, 15.218], [5.787, 10.112, 14.258], [7.073, 9.52, 15.863], [8.093, 2.962, 13.486], [3.651, 10.309, 11.951], [5.441, 1.271, 15.259], [7.358, 1.34, 12.748], [6.032, 4.496, 15.965], [6.758, 3.294, 14.65], [2.523, 4.913, 17.802], [4.062, 1.777, 12.096], [7.75, 9.915, 19.922], [9.415, 3.974, 14.38]]}, "notes_on_the_results": {"known_limit": "Where our DFT code holds a lanthanide's 4f shell in the core, it uses pslibrary's PAW files with an added f projector. That projector was set by agreement with VASP, so a repeat in VASP isn't wholly independent. "}, "run_times": ["melt and quench of 2 cells with the learned potential PET-MAD, 64 runs (167 atoms): 1,998 to 6,622 s each on 4 vCPUs (AMD EPYC, Intel Xeon).", "r²SCAN relaxation in our DFT code, 128 runs (167 atoms): 124 to 1,223 s each on 16 vCPUs (AMD EPYC, Intel Xeon).", "HSE06 single point in our DFT code, 4 runs (167 atoms): 518 to 1,206 s each on 16 vCPUs (AMD EPYC, Intel Xeon)."]}